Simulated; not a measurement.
{"formula": "ZrSiO4", "space_group": "I4_1/amd", "property": "point defect", "of": {"defect": "Co on Zr's site"}, "method": {"name": "HSE06 supercell at one k-point, with the atoms relaxed from where r²SCAN left them after a search in PBEsol, and corrected for its size", "program": "VASP 6.6.1, with our DFT code for the band gap and the permittivities, and pydefect 0.10.1 for the correction", "known_error": "Twelve levels of V to Ni in five semiconductors, none an oxide or halide, lay 0.2 eV too near the valence band on average and up to 0.75; those tests had no relaxation in the hybrid."}, "notes": ["Charges from +3 to −3 were calculated, in a supercell of 96 atoms whose images lie 11.1 Å apart. There, at one mean-value k-point, away from Γ, VASP relaxed 40 defect structures with PBEsol, and then, with r²SCAN, the best at each charge that the defect held. A relaxation stops, often at its first step in the second functional, once it is predicted to gain under 4 meV more in the first or 8 meV in the second, and that gain is counted. One that runs out of steps may have up to 50 meV left. The size correction (after Kumagai and Oba) uses a static permittivity of 11.9 to 12.6 by axis.", "The remaining notes are on the crystal's structure and ground state.", "The gap in r²SCAN is typically 20 to 30% too narrow, by our tests."], "caution": "Some of these results are doubtful; see the notes after them.", "structure": {"origin_choice": 2, "cell": {"a": 6.624, "c": 5.989}, "sites": [["Zr", "4a", 0, 0.75, 0.125], ["Si", "4b", 0, 0.25, 0.375], ["O", "16h", 0, 0.066, 0.1959]], "relaxed_in": "r²SCAN", "starting_structure": "a measured one from the Crystallography Open Database"}, "values": {"stable_charges": null, "transition_levels": null}, "ground_state": {"method": "r²SCAN", "program": "our DFT code", "energy_above_hull_meV_per_atom": 0, "magnetic_order": "none"}, "notes_on_the_results": {"notes": ["VASP then relaxed the perfect cell and seven of the defect's structures in HSE06, on the same lattice. The perfect cell's atoms moved by up to 0.01 Å, which gained 0.01 eV, and the defect's structures were given the same moves beforehand. The valence-band top is the perfect cell's highest level, moved by r²SCAN's step from its k-point to the true top, and the gap of 6.4 eV is HSE06's by our DFT code.", "With r²SCAN, VASP also ran the states that are stable or nearly so in a larger supercell, of 252 atoms whose images lie 14.5 Å apart, but not every run there finished and came to rest. So they all keep the first cell's energies.", "Its levels in HSE06 aren't settled, since not every run finished soundly.", "Counting from the valence-band top, the study from r²SCAN's energies, in the same gap, has (+3/+2) at 0.17 eV; (+2/0) at 0.32 eV; (0/−1) at 1.44 eV; (−1/−2) at 2.96 eV; (−2/−3) at 6.20 eV.", "These further numbers aren't settled. By HSE06's own states, at +2, +1, −1, −2 and −3, (+2/−1) lies 0.49 eV above the valence-band top, and (−1/−2) lies 2.22 eV above the valence-band top."]}, "run_times": {"this_property": ["Our DFT code, r²SCAN single point (12 atoms, 4×4×4 k-mesh): 5 s on 4 vCPUs (AMD EPYC).", "Our DFT code, HSE06 single point with band energies (12 atoms, 45 k-points, bands at 5 k-points): 21 s on 16 vCPUs (AMD EPYC).", "Our DFT code, r²SCAN single point with band energies (12 atoms, 192 k-points, bands at 4 k-points): 8 s on 4 vCPUs (AMD EPYC).", "Our DFT code, r²SCAN DFPT Γ-point phonons, permittivity and Born charges with their ground state (12 atoms, 4×4×4 k-mesh, further k-points of its own for the field's response): 8 s on 16 vCPUs (AMD EPYC).", "pydefect, finite-size charge corrections, 53 runs: 2 to 3 s each on 4 vCPUs, summing to 2.1 min.", "Its runs, timed or not, include those on the perfect crystal, and the semilocal search for the defect's structures."]}}